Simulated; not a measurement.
{"formula": "MgO", "space_group": "Fm-3m", "property": "band gap's change with temperature", "method": {"name": "the non-adiabatic theory of Allen, Heine and Cardona, with r²SCAN's electrons and harmonic phonons from displaced atoms in a supercell, and a learned potential's thermal expansion", "program": "VASP 6.6.1, with our DFT code for the Born charges, the electronic permittivity and the expansion's effect on the gap; UPET 0.3.1 for the learned potentials; phonopy 4.13.0 to test the phonons; and our own scripts for the force constants, the longest polar waves, Fröhlich's estimate and the expansion", "known_error": "In our tests on tetrahedral group IV, III–V and II–VI semiconductors, 12 slopes near 300 K were typically 12% off measurement, mostly too gentle, and 15 zero-point shifts 40% off (most against the values in Miglio et al., arXiv:2011.12765), mostly too large in size, but other crystals may err far more: in LiH the method missed nearly all of the gap's measured fall from 0 to 300 K."}, "notes": ["Each shift, and each change of the cell, is from the static crystal, whose atoms are at rest. A band edge's shift is positive upward in energy. The edges' wave vectors are the ground state's, and a real or warm crystal may order its valleys otherwise. Excitons, spin–orbit coupling and the phonons' anharmonicity are left out.", "The thermal expansion is by the quasi-harmonic approximation to first order, in the learned potential PET-OMAD, on a structure that the potential relaxed and DFT didn't. Its strains are put on the cell that is given, and DFT gives their effect on the gap.", "Such potentials' expansions are typically 10 to 20% off measurement, and sometimes far more.", "The phonons were calculated in one supercell, of 54 atoms and with one wave vector for its electrons, and interpolated to a mesh of 38×38×38, with a correction for longer polar waves.", "A broadening of the levels by 20 meV leaves the polar phonons' part of the slope unsure by about 20%, and usually too steep.", "Fröhlich's binding, αħω, is what the field of the polar phonons alone would give a carrier at its band edge, and is only for comparison. Its mass is the square of the mean of √m over directions and over the edge's bands, a polar phonon's energy from the edge.", "The gap at 300 K is the ground state's gap plus the shift, so it has that gap's error.", "The remaining notes are on the crystal's structure and ground state.", "The gap in r²SCAN is typically 20 to 30% too narrow, by our tests."], "caution": "The crystal's structure or ground state is in some doubt; see the notes after the results.", "structure": {"cell": {"a": 4.204}, "sites": [["Mg", "4a", 0, 0, 0], ["O", "4b", 0.5, 0.5, 0.5]], "relaxed_in": "r²SCAN", "starting_structure": "a measured one from the Crystallography Open Database"}, "values": {"slope_at_300_K_meV_per_K": -0.81, "zero_point_shift_meV": -686, "shift_at_300_K_meV": -794, "change_from_0_to_300_K_meV": -108, "band_gap_at_300_K_in_r²SCAN_eV": 4.89, "by_vibrations_at_a_fixed_lattice": {"slope_at_300_K_meV_per_K": -0.47, "zero_point_shift_meV": -566, "shift_at_300_K_meV": -623}, "by_thermal_expansion": {"slope_at_300_K_meV_per_K": -0.34, "zero_point_shift_meV": -120, "shift_at_300_K_meV": -171}, "valence_edge_at_a_fixed_lattice": {"at": "Γ", "slope_at_300_K_meV_per_K": 0.22, "zero_point_shift_meV": 335, "shift_at_300_K_meV": 361}, "conduction_edge_at_a_fixed_lattice": {"at": "Γ", "slope_at_300_K_meV_per_K": -0.25, "zero_point_shift_meV": -231, "shift_at_300_K_meV": -263}, "frohlich_coupling": {"hole": 4.0, "electron": 1.7}, "frohlich_binding_meV": {"hole": 352, "electron": 155}, "frohlich_mass_m_e": {"hole": 1.9, "electron": 0.37}, "mean_electronic_permittivity": 3.0, "mean_static_permittivity": 9.9, "mean_polar_phonon_meV": 89, "mean_phonon_meV": 49, "rms_displacement_along_one_axis_pm": {"O": {"0 K": 5.1, "300 K": 6.3}, "Mg": {"0 K": 4.7, "300 K": 6.3}}, "volume_change_in_a_learned_potential_percent": {"0 K": 1.19, "300 K": 1.7}}, "measured": ["The measured band gap is 7.83 eV, at a low temperature, taken here to be of the form with space group Fm-3m (quoted by Przeździecka et al., Nanoscale Research Letters, 2021).", "A measured gap includes the effects of vibrations and of spin–orbit coupling, which usually narrow it, and an optical one is lower again by the exciton's binding. Where the gap is indirect, a value that isn't said to be direct or indirect may be the lowest direct gap.", "Measured: band gap 7.8 eV (magnesia).", "Measured: electronic permittivity 3.01.", "Measured: electronic permittivity 2.94 (rocksalt).", "Measured: electronic permittivity 3 (NaCl type).", "Measured: static permittivity 9.65 (cubic, 298 K).", "Measured: static permittivity 9.65 (298 K, dielectric measurement).", "Measured: static permittivity 9.8 (bulk)."], "ground_state": {"method": "r²SCAN", "program": "our DFT code", "energy_above_hull_meV_per_atom": 0, "band_gap_eV": 5.68, "magnetic_order": "none"}, "notes_on_the_results": {"notes": ["A second learned potential, PET-MAD, gives its own expansion, likewise of a structure that it relaxed, which moves the gap by −127 meV at 0 K and −176 meV at 300 K, with a slope of −0.337 meV/K.", "Halving that mesh moves the shifts at 0 and 300 K by 8 and 12 meV, and the slope by 0.04 meV/K.", "In VASP's runs for the vibrations, the gap between the wave vectors of the ground state's edges is 5.66 eV before any shift.", "The remaining notes are on the crystal's structure and ground state.", "Learned potentials relaxed some other structures of this formula and put them higher, and DFT didn't calculate them, so one may still be lower."]}, "run_times": {"this_property": ["Our DFT code, r²SCAN single point, 8 runs (2 atoms): from 1 s (8×8×8 k-mesh) to 5 s (2,000 k-points) on 4 vCPUs (Intel Xeon), summing to 22 s.", "Our DFT code, r²SCAN DFPT permittivity and Born charges with their ground state (2 atoms, 8×8×8 k-mesh, 8×8×8 k-mesh for the field's response in a reduced basis): 8 s on 4 vCPUs (Intel Xeon).", "The learned potential PET-OMAD, relaxation, and quasi-harmonic phonons in supercells (2-atom unit cell): 35 s on 4 vCPUs (AMD EPYC).", "Our DFT code, r²SCAN single point with band energies, 7 runs (2 atoms, bands at 51 k-points): from 1 s to 6 s (both of those: 8×8×8 k-mesh) on 4 vCPUs (Intel Xeon), summing to 12 s.", "The learned potential PET-MAD, relaxation, and quasi-harmonic phonons in supercells (2-atom unit cell): 41 s on 4 vCPUs (AMD EPYC)."]}}